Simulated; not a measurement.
{"formula": "Fe2CoCuN", "space_group": "P4/mmm", "property": "plasma frequency and Fermi velocity", "method": {"name": "r²SCAN", "program": "The DFT code and BoltzTraP2 26.3.1", "known_error": "In our tests on 28 metals, its plasma frequencies missed the measured ones by 13% in the median and were mostly too high, most of all in the magnets Fe and FeSn, at 1.7 and 2.6 times the measured."}, "notes": ["BoltzTraP2 interpolated the bands from 336 irreducible k-points. The sums over the Fermi surface are at 300 K, without spin–orbit coupling. The plasma frequency is Drude's, unscreened. All electrons are taken to have one mean free path λ, which isn't calculated. Correlations that make electrons heavier are left out.", "These are the figures of the magnetic order that is given, and can change much with that order.", "The remaining notes are on the crystal's structure and ground state.", "r²SCAN can give a metal moments that are too large, or that the real one lacks, and can choose the wrong order."], "structure": {"cell": {"a": 3.778, "c": 3.751}, "sites": [["Fe", "2e", 0, 0.5, 0.5], ["Co", "1a", 0, 0, 0], ["Cu", "1c", 0.5, 0.5, 0], ["N", "1b", 0, 0, 0.5]], "relaxed_in": "r²SCAN", "starting_structure": "a calculated one from the Alexandria database"}, "values": {"plasma_frequency_eV": 3.55, "rms_fermi_velocity_1e5_m_per_s": 2.6, "resistivity_times_mean_free_path_1e-16_ohm_m2": 12.7, "lowest_plasma_frequency_eV": 3.28, "highest_plasma_frequency_eV": 3.68, "resistivity_times_mean_free_path_along_best_axis_1e-16_ohm_m2": 11.6, "resistivity_times_mean_free_path_along_worst_axis_1e-16_ohm_m2": 15.4, "spin_polarisation_of_current_percent": 5}, "ground_state": {"method": "r²SCAN", "program": "dft", "energy_above_hull_meV_per_atom": 158, "magnetic_order": "ferromagnetic"}, "notes_on_the_results": {"notes": ["The plasma frequency is 3.68 eV in the ab plane and 3.28 along c, with a root mean square of 3.55.", "The resistivity times λ is 11.6 × 10⁻¹⁶ Ω m² in the ab plane and 15.4 along c, with a harmonic mean of 12.7.", "The mean plasma frequency is 2.57 eV for the majority spin and 2.45 eV for the minority spin, which add in squares. In these sums the two spins have 0.08 and 0.69 states per eV and atom, with root-mean-square velocities of 5.91 and 1.90 × 10⁵ m/s. With one relaxation time, the current's spin polarisation is 5%, in favour of the majority spin."]}, "run_times": {"this_property": ["r²SCAN single point with band energies (5 atoms, 1,600 k-points, bands at 135 k-points, spin-polarised): 21 s on 4 vCPUs (AMD EPYC).", "r²SCAN single point with band energies, 2 runs (5 atoms, 1,600 k-points, spin-polarised): 16 s (bands at 320 k-points) and 18 s (bands at 336 k-points) on 16 vCPUs.", "BoltzTraP2, band interpolation and Boltzmann transport, 2 runs (5 atoms): 8 s (6 bands, 135 irreducible k-points) and 11 s (7 bands, 336 irreducible k-points) on 4 vCPUs (Intel Xeon).", "Together these used 12 vCPU-minutes."]}}